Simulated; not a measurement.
{"formula": "CeFe4P12", "space_group": "Im-3", "property": "the band gap in LAK, TASK, mTASK or HLE17, semilocal stand-ins for a hybrid", "method": {"name": "a meta-GGA made for gaps, starting from the crystal as relaxed in r²SCAN", "program": "VASP 6.6.1", "settings": {"functional": "TASK"}, "run_in": "TASK", "in_general": "Each meta-GGA is self-consistent on the ground state's structure and magnetic order, without spin–orbit coupling. Against measured gaps, our mean signed errors for s–p semiconductors and for insulators over 4.5 eV were: TASK +0.1 and −0.5 eV, mTASK +0.4 and +0.5, LAK −0.2 and −2.4, HLE17 −0.3 and −1.7, and r²SCAN −0.6 and −2.5. All were low for oxides with empty d shells, and TASK averaged −0.7 in oxides and fluorides. VASP gives the levels, and our own scripts find the band edges. Any check in GPAW calls Libxc through a wrapper of our own for LAK and HLE17, and makes some of its PAW files afresh.", "caveats": ["In an insulator, potentials of this kind put the f levels of Ce too near the Fermi level. So a real gap that involves them usually comes out too small, and is often missing where the shell holds electrons."]}, "notes": ["In an insulator, potentials of this kind put the f levels of Ce too near the Fermi level. So a real gap that involves them usually comes out too small, and is often missing where the shell holds electrons."], "values": {"band_gap_in_TASK_in_eV": 0.56, "excess_of_the_least_direct_gap_over_the_band_gap_in_TASK_in_eV": 0.04}, "structure": {"cell": {"a": 7.761}, "sites": [["Ce", "2a", 0, 0, 0], ["Fe", "8c", 0.25, 0.25, 0.25], ["P", "24g", 0, 0.151, 0.3513]], "relaxed_in": "r²SCAN", "starting_structure": "a calculated one from the Materials Project"}, "notes_on_the_results": {"notes": ["Band gap in TASK, by VASP, on the structure that r²SCAN gave: 0.56 eV, indirect, from Γ to a point near k = (0.45, 0, 0.26). The least direct gap is 0.61 eV, at Γ. Here k is in the reciprocal axes of the conventional cell.", "Band gap in r²SCAN itself, by our DFT code in the ground state: 0.55 eV, indirect, from Γ to a point near k = (0.46, 0, 0.32)."]}, "run_times": {"this_calculation": ["VASP, TASK ground state and band-edge search (17 atoms, 5×5×5 k-mesh): 10 min on 16 vCPUs (AMD EPYC)."]}}